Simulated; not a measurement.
{"formula": "GaAlP2S8", "space_group": "P222", "property": "band gap under pressure", "method": {"name": "r²SCAN+rVV10, from cells of slightly less and more volume with the shape and atoms relaxed, at 0 K", "program": "dft", "known_error": "In our tests of r²SCAN on nine mostly stiff crystals without moments, the gap's dE/d ln V was on average 1.0 eV from the measured one and its dE/dP 7 meV per GPa, though a soft crystal's error per GPa can be many times that."}, "notes": ["Its molecules, chains or layers are only weakly bound to one another, so the modulus, and any slope per GPa, is rough.", "The remaining notes are on the crystal's structure and ground state.", "The gap in r²SCAN+rVV10 is typically 20 to 30% too narrow, by our tests."], "caution": "Some of these results are doubtful; see the notes after them.", "structure": {"cell": {"a": 5.649, "b": 5.728, "c": 9.343}, "sites": [["Ga", "1a", 0, 0, 0], ["Al", "1f", 0.5, 0, 0.5], ["P", "1c", 0, 0.5, 0], ["P", "1d", 0, 0, 0.5], ["S", "4u", 0.2128, 0.2781, 0.1168], ["S", "4u", 0.2252, 0.2051, 0.6199]], "relaxed_in": "r²SCAN+rVV10", "starting_structure": "a calculated one, made by putting other elements into a structure from the Materials Project or the Crystallography Open Database and relaxing it with the learned potential PET-OMat"}, "values": {"gap_slope_with_pressure_meV_per_GPa": -17.3, "gap_slope_with_log_volume_eV": 0.19, "least_direct_gap_slope_with_log_volume_eV": 0.88, "hydrostatic_bulk_modulus_GPa": 11.2}, "ground_state": {"method": "r²SCAN+rVV10", "program": "dft", "energy_above_hull_meV_per_atom": 38, "band_gap_eV": 2.89, "magnetic_order": "none"}, "notes_on_the_results": {"notes": ["With 2% less and more volume (steps of 0.02 in ln V), and the shape and atoms relaxed, the pressure changes by +0.24 and −0.21 GPa, which is a bulk modulus of 11.2 GPa. Each 1% of volume changes a by 0.07%, b by 0.08% and c by 0.86%.", "The r²SCAN+rVV10 gap changes by −3 meV when squeezed and by +5 meV when stretched, so dE/d ln V is 0.19 eV and dE/dP is −17.3 meV per GPa.", "The least direct gap changes by −16 meV when squeezed and by +19 meV when stretched, so its dE/d ln V is 0.88 eV and its dE/dP is −78.6 meV per GPa.", "Its elastic constants didn't settle whether the structure is mechanically stable, and these results are for it with its symmetry kept.", "A slope of under 1 eV in the volume is within the method's error, so even its sign is unsure.", "The remaining notes are on the crystal's structure and ground state.", "The crystal's relaxation moved far from the starting structure."]}, "run_times": {"this_property": ["r²SCAN+rVV10 relaxation in a fixed cell, 6 runs (12 atoms, 120 k-points): from 10 s (2 steps) to 23 s (3 steps) on 16 vCPUs (AMD EPYC), summing to 1.7 min.", "r²SCAN+rVV10 single point with band energies, 3 runs (12 atoms, 36 k-points): from 10 s (bands at 47 k-points) to 14 s (bands at 76 k-points) on 16 vCPUs (AMD EPYC), summing to 37 s.", "Together these used 37 vCPU-minutes."]}}